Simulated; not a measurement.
{"formula": "SrAgIrF6", "space_group": "P-31c", "property": "Mössbauer parameters", "of": {"nucleus": "193Ir"}, "method": {"name": "r²SCAN", "program": "dft", "known_error": "These runs use's own PAW data, which differ from the ground state's."}, "notes": ["Spin–orbit coupling is left out, which can move the gradients at and beside Ir. In our tests it moved some heavy elements' by next to nothing, and Bi's in Bi₂Se₃ by over half.", "The remaining notes are on the crystal's structure and ground state.", "r²SCAN puts Cu's and Ag's filled d levels too high, so such a compound's gap is typically 1 to 2 eV too narrow, and can close.", "With spin–orbit coupling a gap in r²SCAN is usually too narrow, so it needn't be nearer the real one than the gap without."], "caution": "The crystal's structure or ground state is in some doubt; see the notes after the results.", "values": {"sites": {"Ir": {"isomer_shift_mm_per_s": -2.7, "quadrupole_splitting_mm_per_s": -1.06, "Vzz_1e21_V_per_m2": -6.85, "asymmetry": 0, "Vzz_axis": "along c"}}}, "structure": {"cell": {"a": 6.322, "c": 7.324}, "sites": [["Ag", "2b", 0, 0, 0], ["Sr", "2c", "1/3", "2/3", 0.25], ["Ir", "2d", "2/3", "1/3", 0.25], ["F", "12i", 0.0542, 0.3839, 0.6206]], "relaxed_in": "r²SCAN", "starting_structure": "a calculated one from the Alexandria database"}, "ground_state": {"method": "r²SCAN", "program": "dft", "energy_above_hull_meV_per_atom": 76, "magnetic_order": "none"}, "notes_on_the_results": {"notes": ["The parameters are for atoms at rest. Velocities are for the γ ray of 73 keV. The splitting has the sign of eQVzz, for the ground level's tabulated quadrupole moment Q of +751 mb (Stone, IAEA, INDC(NDS)-0833, 2021).", "By Löwdin's projections in the DFT code, Ir's d orbitals hold 7.15 electrons, and dxy + dx²−y² − (dxz + dyz)/2 − dz² is −0.41, with z along the axis of Vzz. These counts move charge from anions to cations, so they compare only between sites with like neighbours, and to about 0.03 electron. A positive imbalance makes Vzz more positive, but uneven p orbitals, which aren't counted, often outweigh it.", "The isomer shift is against Ir metal, from the density at the nucleus by a straight line that is fitted to the measured shifts of 7 sites. So few sites make the known error itself unsure, and five of them are complex ions, which we calculated in salts of our own choice.", "The remaining notes are on the crystal's structure and ground state.", "The crystal's relaxation moved far from the starting structure."]}, "run_times": {"this_property": ["r²SCAN single point with electric field gradients (18 atoms, 180 k-points): 30 s on 4 vCPUs (Intel Xeon).", "r²SCAN single point (18 atoms, 180 k-points): 22 s on 4 vCPUs (AMD EPYC).", "Together these used 3.5 vCPU-minutes."]}}